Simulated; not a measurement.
{"formula": "Ag3Cu2F7", "space_group": "I4/mmm", "property": "magnetic ground state among collinear orders", "method": {"name": "r²SCAN+U (U = 3 eV on Cu)", "program": "dft", "known_error": "It can choose the wrong order, or give one to a crystal that really has none, and on three antiferromagnets of divalent Cu in our tests, r²SCAN with a U made the strongest coupling 1.3 to 1.9 times the measured one. Its competing phases and elements may have used one too. Put on one zero, their energies agreed within 0.13 meV per atom in nine of ten, but about one magnetic run in fifty ended in another state."}, "notes": ["The moments are spins alone, and a site's is that within a sphere whose radius is about 0.4 of its atom's shortest bond.", "A label such as F2 counts that element's sites, in the structure's order.", "In our tests on five chlorides and bromides, the gap in r²SCAN with a U was up to 1.5 eV too narrow. We have tested no fluoride, whose gap may be several eV too narrow.", "Where Cu is beyond divalent, the gap and the moments can be false: r²SCAN with a U gave both to LaCuO₃, whose films are paramagnetic metals (Wang et al., arXiv:2504.07369, 2025)."], "caution": "Some of these results are doubtful; see the notes after them.", "structure": {"cell": {"a": 4.102, "c": 18.81}, "sites": [["Ag", "2a", 0, 0, 0], ["Ag", "4e", 0, 0, 0.1792], ["Cu", "4e", 0, 0, 0.3993], ["F", "2b", 0, 0, 0.5], ["F", "4e", 0, 0, 0.2998], ["F", "8g", 0, 0.5, 0.0959]], "relaxed_in": "r²SCAN+U (U = 3 eV on Cu)", "starting_structure": "a calculated one from the Alexandria database"}, "values": {"magnetic_order": "antiferromagnetic", "kind_of_order_is_decided_in_this_method": true, "net_moment_μB_per_formula_unit": 0.0, "site_moments_μB": {"Cu": [0.79, -0.79], "F2": [0.05, -0.05]}, "list_of_orders": [{"order": "the ground state's order (spins opposed in all of the Cu–Cu pairs at 3.81 Å, all at 4.10 Å and half at 6.32 Å)", "energy_meV_per_magnetic_atom": -27}, {"order": "spins opposed in all of the Cu–Cu pairs at 3.81 Å, half at 4.10 Å and half at 6.32 Å", "energy_meV_per_magnetic_atom": -26}, {"order": "spins opposed in all of the Cu–Cu pairs at 3.81 Å, none at 4.10 Å and none at 6.32 Å", "energy_meV_per_magnetic_atom": -23}, {"order": "spins opposed in all of the Cu–Cu pairs at 3.81 Å, none at 4.10 Å and all at 6.32 Å", "energy_meV_per_magnetic_atom": -23}, {"order": "parallel spins", "energy_meV_per_magnetic_atom": 0}]}, "ground_state": {"method": "r²SCAN+U", "program": "dft", "energy_above_hull_meV_per_atom": 51}, "notes_on_the_results": {"notes": ["By their coarse meshes of k-points, the list's energies can be several meV off.", "Spins are opposed in all of the Cu–Cu pairs at 3.79 Å and in all at 4.10 Å. The pairs that F bridges at over 140° are Cu–F–Cu at 3.79 Å (180°) and 4.10 Å (175°), all opposed.", "This is the lowest state found from 14 collinear starts. The list's distances and energies, per Cu, are from rougher runs with fewer k-points, on the structure relaxed from parallel spins. With the two compared states relaxed and with the full k-points, this state lies 27 meV per Cu below parallel spins. The list leaves out further states, from −5.3 up.", "The electrons with a U may settle in several states, and this is the lowest that a search found in this cell. A run that starts from free atoms' orbitals, with high parallel spins, ends instead in another insulating state. That lies 21 meV per atom above the lowest state that a search of the orbitals finds, with both on a starting guess that a learned potential had relaxed and DFT hadn't."]}}